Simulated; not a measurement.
{"formula": "BaIn2F8", "space_group": "C2/m", "property": "lattice thermal conductivity", "of": {"temperature_K": 600}, "method": {"name": "the phonons' Boltzmann equation with three-phonon, four-phonon and isotope scattering, and wave-like tunnelling between branches, on forces from r²SCAN", "program": "The DFT code, phono3py 4.13 and FourPhonon 1.3, with our own scripts for the force constants", "known_error": "In our tests near 300 K, some in PBEsol, crystals that were too anharmonic for this method or had imaginary modes came out at 0.3 to 4 times the measured value."}, "notes": ["The crystal is taken as perfectly ordered, and any mixing of its elements on one kind of site, as in a solid solution, would usually lower the conductivity, and greatly if their masses differ widely.", "An element's sites are numbered in the order in which the structure lists them.", "Wavevectors q are in the reciprocal axes of the conventional cell. After ≡ comes the shortest equivalent one.", "The remaining notes are on the crystal's structure and ground state.", "The gap of a halide in r²SCAN is typically 25 to 35% too narrow, by our tests."], "caution": "Some of these results are doubtful; see the notes after them.", "values": {"conductivity_W_per_m_K": null}, "structure": {"cell": {"a": 6.734, "b": 10.263, "c": 4.159, "beta": 98.75}, "sites": [["Ba", "2a", 0, 0, 0], ["In", "4h", 0, 0.3256, 0.5], ["F", "4g", 0, 0.2648, 0], ["F", "4i", 0.3978, 0, 0.2272], ["F", "8j", 0.1882, 0.1415, 0.5608]], "relaxed_in": "r²SCAN", "starting_structure": "a calculated one, made by putting other elements into a structure from the Materials Project or the Crystallography Open Database and relaxing it with the learned potential PET-OMat"}, "ground_state": {"method": "r²SCAN", "program": "dft", "energy_above_hull_meV_per_atom": 0, "magnetic_order": "none"}, "notes_on_the_results": {"notes": ["The conductivity isn't settled, since at 600 K the calculated widths of its phonons are on average 10.0% of their frequencies, and we trust this perturbation theory only up to 8%. The fitted force constants give no imaginary phonon.", "The solution itself came to 1.75 W/(m K), as a mean over directions. That and the figures below may be far off, and count as no values. In our tests, crystals that were too anharmonic mostly came out at 0.4 to 0.9 times their measured conductivities, but CuI at 4 times. The force constants were fitted to the forces in 128 randomly displaced supercells, with Born charges found by perturbation theory with r²SCAN.", "By direction, the solution came to 1.83 W/(m K) along a, 1.50 along b and 1.98 along c, and its principal values are 1.50, 1.70 and 2.06. The lowest lies along b.", "The heat capacity is 3.09 MJ/(m³ K). In displacements as large as classical thermal motion's, the cubic forces are 26% of the harmonic ones. The strongest bonds set that figure, which says little of a loosely held atom. Over all the modes, most of which carry little heat, the phonons' widths are on average 10.0% of their frequencies. Four-phonon collisions make 13% of the scattering of those that carry the heat.", "Half of the heat is carried by phonons below 62 cm⁻¹, and nine tenths below 218, in a spectrum that reaches 496. Half is carried by free paths of over 4.8 nm, in modes that hold 1.2% of the heat capacity. Half is carried by phonons that are faster than 2.6 km/s, and half by those that live longer than 1.6 ps. These medians follow whichever modes still carry the heat, so more scattering can raise them.", "By frequency, in steps of 50 cm⁻¹ from zero, the shares of the heat are 34, 37, 13, 4, 3, 2 and 2%, with 4% above 350. By branch, counted from the lowest at each wavevector, the first 6 carry 19, 27, 24, 3, 3 and 4%, and the other 27 together 21%.", "These are the 8 modes with the largest shares of the heat on this mesh of 770 wavevectors, each with its number of equivalent wavevectors, its frequency, speed and lifetime, and their joint share: branch 3 at q = (0, 0, 1/11), ×2, 38 cm⁻¹, 5.1 km/s, 7.1 ps, 2.5%; branch 3 at q = (1/7, 0, 0), ×2, 41 cm⁻¹, 5.5 km/s, 5.7 ps, 2.2%; branch 3 at q = (0, 1/5, 1/11), ×4, 51 cm⁻¹, 5.0 km/s, 4.0 ps, 2.2%; branch 2 at q = (1/7, 0, 0), ×2, 20 cm⁻¹, 2.9 km/s, 20 ps, 2.1%; branch 3 at q = (0, 1/5, 0), ×2, 35 cm⁻¹, 5.3 km/s, 6.3 ps, 2.1%; branch 2 at q = (0, 0, 1/11), ×2, 21 cm⁻¹, 2.9 km/s, 17 ps, 1.9%; branch 3 at q = (1/7, 0, −1/11), ×2, 53 cm⁻¹, 5.4 km/s, 4.6 ps, 1.6%; branch 2 at q = (1/7, 1/5, 0), ×4, 31 cm⁻¹, 3.3 km/s, 6.1 ps, 1.4%. The modes nearest Γ also stand for the longer waves that the mesh misses, so their shares, and those of the lowest frequencies, depend on the mesh.", "It would be 9% higher without four-phonon scattering, the same with one isotope of each element, and the same by relaxation times, which treat every collision as resisting the flow. Tunnelling between modes gives 37% of it, or 0.65 W/(m K), which is left out of the shares of the heat above. Our own correction for the longest sound waves, which phono3py's mesh samples poorly, gives 8% of the conductivity. In grains of 100 nm, whose walls scatter every phonon, it is 1.64 W/(m K), or 94% as much. That includes 0.65 W/(m K) of tunnelling, which was calculated again with the walls' scattering added to the modes' widths. Of the heat in those grains, tunnelling aside, half is carried below 70 cm⁻¹ and nine tenths below 238, and the lowest three branches carry 66%. With tunnelling, the conductivity within such a grain is 1.71 W/(m K) along a, 1.42 along b and 1.84 along c. Tunnelling isn't calculated again for the mean values without four-phonon scattering and with one isotope of each element, but is held at 0.65 W/(m K).", "By the fitted force constants, the lowest optical mode at Γ is 95 cm⁻¹, moving the atoms mostly along c, with 72% of its kinetic energy on Ba and 19% on In; and the lowest mode of the waves that double the cell, at the zone-boundary point q = (1, 0, 0) ≡ (0, 1, 0), is 54 cm⁻¹, with 59% of its kinetic energy on Ba, 23% on In and 18% on F (10% on F2). A mode can be low because its atoms are heavy, so these shares needn't show which atom is held most loosely.", "At 600 K its phonons are strongly damped. Heat then also shifts their frequencies, which is left out, and can change the value by a third or more.", "A separate calculation of its harmonic spectrum, by frozen waves, found no imaginary mode at its own wavevectors."]}, "run_times": {"this_property": ["Drawing of randomly displaced supercells: 2 s on 4 vCPUs (AMD EPYC).", "r²SCAN single point, 104 runs: from 7 s (33 atoms, 2×2×2 k-mesh) to 22 s (55 atoms, 6 k-points) on 4 vCPUs (AMD EPYC), summing to 23 min.", "r²SCAN single point, 28 runs (55 atoms): from 5 s to 11 s (both of those: 2×2×2 k-mesh) on 16 vCPUs (AMD EPYC), summing to 4.0 min.", "r²SCAN DFPT permittivity and Born charges with their ground state (11 atoms, 72 k-points, further k-points of its own for the field's response): 19 s on 16 vCPUs (AMD EPYC).", "phono3py and FourPhonon, phonon Boltzmann transport with three-phonon scattering and randomly sampled four-phonon processes, after a fit of force constants to given forces (11 atoms, 770 three-phonon q-points): 5.9 min on 16 vCPUs (AMD EPYC).", "Together these used 4.2 vCPU-hours."]}}